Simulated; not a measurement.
{"series": "Permittivity and gap: perovskite CaTiO₃ with 1 Zn for Ti in 8 formula units, made neutral, in the lowest arrangement found, stress-free", "what_changes": "what makes it neutral", "about": "These values are gathered from the members' own records, and the series may have further members that aren't given here. A pair of members is compared in the methods that have both. The methods disagree on it if two put it in opposite orders, each by more than any stated margin, and it's otherwise too close to tell if one is within that margin. Signs are counted likewise. A percentage is null where the mean size is within the margin. Agreement between methods doesn't show that they're right.", "quantities": [{"quantity": "1000 over the mean static permittivity", "methods_and_checks": ["DFT in VASP at 0 K, in small ordered cells, from structures that the learned potential PET-MAD proposed. Each functional has its own relaxations. A ferroelectric cell's permittivity is that of one frozen domain. So a dopant or strain that makes it more polar can lower it here, and yet raise it at room temperature, by bringing the Curie point nearer. No such permittivity has a check against measurements. Of the checks against measurements that bear on such cells, r²SCAN+rVV10 passed 2 and missed 3, as the members' records say. It missed the check of changes with doping and alloying. A doped cell is one arrangement in one shape of cell, either of which can decide the sign of a change. Undoped CaTiO₃'s permittivity in r²SCAN+rVV10 is about 290 to 590 along its axes, against a measured 170 at room temperature (quoted by Železný and others)."], "members": [{"member": "1 O vacancy", "note": "By formal charges, its ions' shifts give a polarisation in µC/cm² of 7.4 in r²SCAN+rVV10, 7.3 in PBEsol and 5.9 in the LDA. Its own record lists a doubt.", "r²SCAN+rVV10": 8.3, "PBEsol": 6.9, "LDA": 9.7}, {"member": "2 La for Ca", "note": "As the cell repeats, its added La and Zn atoms form endless rows of sites under 4 Å apart. By formal charges, its ions' shifts give a polarisation in µC/cm² of 8.7 in r²SCAN+rVV10, 9.7 in PBEsol and 4.9 in the LDA. Its own record lists a doubt.", "r²SCAN+rVV10": 8.7, "LDA": 8.9}, {"member": "2 Nb for Ti", "note": "As the cell repeats, its added Zn and Nb atoms form endless sheets of sites under 4 Å apart. By formal charges, its ions' shifts give a polarisation in µC/cm² of 4.9 in r²SCAN+rVV10, 5.3 in PBEsol and 3.7 in the LDA. Its own record lists a doubt.", "r²SCAN+rVV10": 5.8, "PBEsol": 5.8, "LDA": 7.3}, {"member": "2 Ta for Ti", "note": "As the cell repeats, its added Zn and Ta atoms form endless sheets of sites under 4 Å apart. By formal charges, its ions' shifts give a polarisation in µC/cm² of 4.6 in r²SCAN+rVV10, 5 in PBEsol and 3.7 in the LDA. Its own record lists a doubt.", "PBEsol": 7.9}]}, {"quantity": "the permittivity between fields of ±1 MV/cm along the most polarisable axis", "methods_and_checks": ["DFT in VASP at 0 K, in small ordered cells, from structures that the learned potential PET-MAD proposed. Each functional has its own relaxations. Of the checks against measurements that bear on such cells, r²SCAN+rVV10 passed none and missed 1, as the members' records say. A doped cell is one arrangement in one shape of cell, either of which can decide the sign of a change."], "members": [{"member": "1 O vacancy", "note": "The field switches it in r²SCAN+rVV10. Its own record lists a doubt.", "r²SCAN+rVV10": 119.0, "LDA": 93.1}, {"member": "2 La for Ca", "note": "As the cell repeats, its added La and Zn atoms form endless rows of sites under 4 Å apart. Its own record lists a doubt.", "r²SCAN+rVV10": 127.0, "PBEsol": 137.0, "LDA": 107.0}, {"member": "2 Nb for Ti", "note": "As the cell repeats, its added Zn and Nb atoms form endless sheets of sites under 4 Å apart. Its own record lists a doubt.", "r²SCAN+rVV10": 149.0, "PBEsol": 157.0, "LDA": 114.0}, {"member": "2 Ta for Ti", "note": "As the cell repeats, its added Zn and Ta atoms form endless sheets of sites under 4 Å apart. Its own record lists a doubt.", "PBEsol": 137.0}]}, {"quantity": "the gap, in eV", "methods_and_checks": ["DFT in VASP at 0 K, in small ordered cells, from structures that the learned potential PET-MAD proposed. Each functional has its own relaxations, but for the hybrids and any G₀W₀, which are on the r²SCAN+rVV10 structures. Of the checks against measurements that bear on such cells, HSE06 passed 1 and missed none, as the members' records say. A doped cell is one arrangement in one shape of cell, either of which can decide the sign of a change."], "members": [{"member": "1 O vacancy", "note": "Its own record lists a doubt.", "r²SCAN+rVV10": 2.0, "PBEsol": 1.68, "LDA": 1.57, "HSE06": 3.24, "dielectric-dependent hybrid": 3.27}, {"member": "2 La for Ca", "note": "As the cell repeats, its added La and Zn atoms form endless rows of sites under 4 Å apart. Its own record lists a doubt.", "r²SCAN+rVV10": 2.07, "PBEsol": 1.76, "LDA": 1.59, "HSE06": 3.37, "dielectric-dependent hybrid": 3.34}, {"member": "2 Nb for Ti", "note": "As the cell repeats, its added Zn and Nb atoms form endless sheets of sites under 4 Å apart. Its own record lists a doubt.", "r²SCAN+rVV10": 2.0, "PBEsol": 1.69, "LDA": 1.53, "HSE06": 3.26, "dielectric-dependent hybrid": 3.29}, {"member": "2 Ta for Ti", "note": "As the cell repeats, its added Zn and Ta atoms form endless sheets of sites under 4 Å apart. Its own record lists a doubt.", "r²SCAN+rVV10": 2.03, "PBEsol": 1.72, "LDA": 1.57, "HSE06": 3.33, "dielectric-dependent hybrid": 3.4}], "agreement": {"margin": 0.02, "all methods": {"on_each_member's_sign": {"agree": 4, "disagree": 0}, "on_each_pair's_order": {"agree": 2, "disagree": 1, "too_close_to_tell": 3}}, "PBEsol against r²SCAN+rVV10": {"on_each_member's_sign": {"agree": 4, "disagree": 0}, "on_each_pair's_order": {"agree": 5, "disagree": 0, "too_close_to_tell": 1}, "mean_difference": -0.312, "mean_absolute_difference_as_percent_of_the_mean_size": 15.4, "mean_absolute_difference_in_changes_between_members_as_percent_of_their_mean_size": 12.5}, "LDA against r²SCAN+rVV10": {"on_each_member's_sign": {"agree": 4, "disagree": 0}, "on_each_pair's_order": {"agree": 2, "disagree": 0, "too_close_to_tell": 4}, "mean_difference": -0.46, "mean_absolute_difference_as_percent_of_the_mean_size": 22.7, "mean_absolute_difference_in_changes_between_members_as_percent_of_their_mean_size": 66.7}, "HSE06 against r²SCAN+rVV10": {"on_each_member's_sign": {"agree": 4, "disagree": 0}, "on_each_pair's_order": {"agree": 5, "disagree": 0, "too_close_to_tell": 1}, "mean_difference": 1.28, "mean_absolute_difference_as_percent_of_the_mean_size": 63.0, "mean_absolute_difference_in_changes_between_members_as_percent_of_their_mean_size": 91.7}, "dielectric-dependent hybrid against r²SCAN+rVV10": {"on_each_member's_sign": {"agree": 4, "disagree": 0}, "on_each_pair's_order": {"agree": 4, "disagree": 1, "too_close_to_tell": 1}, "mean_difference": 1.3, "mean_absolute_difference_as_percent_of_the_mean_size": 64.2, "mean_absolute_difference_in_changes_between_members_as_percent_of_their_mean_size": 133.3}}}]}